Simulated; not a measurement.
{"formula": "Ag2InGa3", "space_group": "R-3m", "property": "Bader charges", "method": {"name": "r²SCAN, with Bader's analysis of the density", "program": "our DFT code", "known_error": "In our tests on over 100 crystals, our DFT code's and VASP's mean charges of an element differed by 0.01 e in the median, and by about 0.3 e at most, in perchlorates, where our DFT code's match a calculation with all the electrons."}, "notes": ["Sites are numbered by element in the order of the structure's list, and are given only where an element's atoms differ by 0.05 e or more.", "A Bader charge is not an oxidation state: in a salt it's usually smaller, and in an alloy it also counts how the atoms share the space.", "Our own script averages the atoms' charges, and gives any maximum of the density on a bond between two like atoms of a non-metal or metalloid to those atoms.", "Electrons between the atoms, as in an electride, count as an atom's unless the density has a maximum there."], "values": {"mean_charges_e": {"Ag": -0.13, "In": 0.24, "Ga": 0.0}, "charges_of_unlike_sites_e": {"Ag1": -0.07, "Ag2": -0.15}, "mean_basin_volumes_Å3": {"Ag": 19.4, "In": 20.8, "Ga": 18.1}}, "structure": {"cell": {"a": 6.319, "c": 19.738}, "sites": [["Ag", "3a", 0, 0, 0], ["Ag", "9e", 0.5, 0, 0], ["In", "6c", 0, 0, 0.2164], ["Ga", "18h", 0.1555, 0.8445, 0.5581]], "relaxed_in": "r²SCAN", "starting_structure": "a calculated one from the Alexandria database"}, "ground_state": {"method": "r²SCAN", "program": "our DFT code", "energy_above_hull_meV_per_atom": 134, "magnetic_order": "none"}, "run_times": {"this_property": ["Our DFT code, r²SCAN single point with Bader charges (12 atoms, 432 k-points): 34 s on 4 vCPUs (Intel Xeon)."]}}